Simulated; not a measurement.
{"formula": "SrIr2In5", "space_group": "Immm", "property": "Bader charges", "method": {"name": "r²SCAN, with Bader's analysis of the density", "program": "our DFT code", "known_error": "In our tests on over 100 crystals, our DFT code's and VASP's mean charges of an element differed by 0.01 e in the median, and by about 0.3 e at most, in perchlorates, where our DFT code's match a calculation with all the electrons."}, "notes": ["A Bader charge is not an oxidation state: in a salt it's usually smaller, and in an alloy it also counts how the atoms share the space.", "Our own script averages the atoms' charges, and gives any maximum of the density on a bond between two like atoms of a non-metal or metalloid to those atoms.", "Electrons between the atoms, as in an electride, count as an atom's unless the density has a maximum there.", "The values leave out spin–orbit coupling."], "structure": {"cell": {"a": 4.271, "b": 7.929, "c": 11.071}, "sites": [["Sr", "2a", 0, 0, 0], ["Ir", "4j", 0.5, 0, 0.2655], ["In", "2d", 0.5, 0, 0.5], ["In", "8l", 0, 0.2009, 0.3464]], "relaxed_in": "r²SCAN", "starting_structure": "a calculated one from the Alexandria database"}, "values": {"mean_charges_e": {"Sr": 1.43, "Ir": -1.42, "In": 0.28}, "mean_basin_volumes_Å3": {"Sr": 21.1, "Ir": 27.1, "In": 22.4}}, "ground_state": {"method": "r²SCAN", "program": "our DFT code", "energy_above_hull_meV_per_atom": 23, "magnetic_order": "none"}, "run_times": {"this_property": ["Our DFT code, r²SCAN single point with Bader charges (8 atoms, 540 k-points): 23 s on 4 vCPUs (AMD EPYC)."]}}